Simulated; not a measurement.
{"formula": "CuSnF5", "space_group": "C2/c", "property": "orbital make-up of the electronic states", "method": {"name": "r²SCAN, with Löwdin's projections of the states", "program": "our DFT code", "known_error": "In our tests on 61 crystals, our DFT code and VASP agreed within 0.05 eV on a centre and 1 point on a share nine times in ten, but another choice of orbitals often changes a share by 10 to 60% of itself, and typically moves a centre by 0.1 eV, or by 0.3 for an early metal's d and 0.7 for a metal's p."}, "notes": ["Our DFT code projects the states on free atoms' orbitals, made orthogonal by Löwdin's method, and our own script averages over energy, so counts and shares are approximate.", "A shell's centre is the mean energy of the middle 80% of its filled states, over all its element's atoms, and its marks are the means around their 10% and 90% points. Its count includes its share of the bonds, so a formally empty shell has one too.", "What a shell has below the lowest energy that is counted, as in the 2s bands of N, O and F, is left out, so its count can be short.", "Energies are from the valence-band top, and states are counted down to −12 eV, or −17 for Sn 5s. A shell may have gaps between its marks, so its centre is a mean and needn't be a level. Weight in a distant band can pull a mark far out, and the centre too.", "The shares of the highest filled and the lowest empty state are means over any states that are degenerate with them. Those within 0.3 eV can differ, since a flatter band nearby can outweigh that state.", "The rest of the states lies in shells that aren't named, such as most elements' outer s, or in no orbital, as between the atoms. Most metals' empty p shells aren't projected on, so their neighbours' counts and shares take in part of that weight.", "These states are calculated without spin–orbit coupling, which would split Sn 5p.", "The remaining notes are on the crystal's structure and ground state.", "r²SCAN puts Cu's and Ag's filled d levels too high, so such a compound's gap is typically 1 to 2 eV too narrow, and can close."], "structure": {"cell": {"a": 8.682, "b": 6.69, "c": 8.032, "beta": 117.47}, "sites": [["Cu", "4e", 0, 0.503, 0.25], ["Sn", "4a", 0, 0, 0], ["F", "4e", 0, 0.9272, 0.25], ["F", "8f", 0.0408, 0.2813, 0.4671], ["F", "8f", 0.2479, 0.4447, 0.8627]], "relaxed_in": "r²SCAN", "starting_structure": "a calculated one from the Alexandria database"}, "values": {"filled_shells": {"Cu 3d": {"electrons_per_atom": 9.7, "centre_eV": -0.54, "lower_mark_eV": -1.3, "upper_mark_eV": -0.1}, "Sn 5s": {"electrons_per_atom": 0.6, "centre_eV": -9.44, "lower_mark_eV": -11.1, "upper_mark_eV": -0.8}, "Sn 5p": {"electrons_per_atom": 0.7, "centre_eV": -7.95, "lower_mark_eV": -9.5, "upper_mark_eV": -5.8}, "F 2p": {"electrons_per_atom": 5.6, "centre_eV": -6.46, "lower_mark_eV": -8.7, "upper_mark_eV": -5.4}}, "shares_within_0.3_eV_of_the_valence_band_top_percent": {"Cu 3d": 84, "F 2p": 7, "Sn 5s": 2, "the rest": 6}, "shares_within_0.3_eV_of_the_conduction_band_bottom_percent": {"Cu 3d": 38, "Sn 5s": 29, "F 2p": 15, "Sn 5p": 1, "the rest": 17}, "shares_of_the_highest_filled_state_percent": {"Cu 3d": 87, "F 2p": 8, "the rest": 4}, "shares_of_the_lowest_empty_state_percent": {"Cu 3d": 72, "Sn 5s": 12, "F 2p": 11, "the rest": 5}}, "ground_state": {"method": "r²SCAN", "program": "our DFT code", "energy_above_hull_meV_per_atom": 95, "magnetic_order": "none"}, "run_times": {"this_property": ["Our DFT code, r²SCAN single point with density of states (14 atoms, 7×7×7 k-mesh, 12×12×12 k-mesh for the density of states): 45 s on 16 vCPUs (AMD EPYC)."]}}